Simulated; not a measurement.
{"formula": "Sr2Bi2O2Se3", "space_group": "C2/m", "property": "large polarons", "method": {"name": "r²SCAN, by Fröhlich's model and Feynman's solution of it, from the band masses, the Born charges and the vibrations at Γ", "program": "dft", "known_error": "In our tests on six simple semiconductors and halides, the electrons' coupling lay within 20% of the value that follows from measurements in five (listed by Devreese, arXiv:cond-mat/0004497) and was half of it in CuCl (whose measured phonon we took from memory), and holes, edges of d or f bands and compounds of Pb, Bi or Po weren't tested."}, "notes": ["Spin–orbit coupling is left out. Where an edge is made of the levels of Bi or Se, other than s levels, it can change that carrier's mass severalfold, and the other values change with the mass.", "Masses are in electron masses, at the polar phonons' energy from each band edge, and α is the Fröhlich coupling. The model leaves out short-range forces, which can trap a carrier whatever its α.", "Here k is in the reciprocal vectors of the cell that is given.", "The remaining notes are on the crystal's structure and ground state.", "Without spin–orbit coupling, the gap in r²SCAN of a compound of Pb, Bi or Po can be far wider than the real one, as it is in PbTe and Bi₂Te₃.", "With spin–orbit coupling a gap in r²SCAN is usually too narrow, so it needn't be nearer the real one than the gap without."], "caution": "Some of these results are doubtful; see the notes after them.", "structure": {"cell": {"a": 13.566, "b": 4.101, "c": 9.581, "beta": 123.17}, "sites": [["Sr", "4i", 0.1069, 0, 0.3977], ["Bi", "4i", 0.3086, 0, 0.8624], ["O", "4i", 0.3126, 0, 0.6479], ["Se", "2a", 0, 0, 0], ["Se", "4i", 0.3714, 0, 0.2858]], "relaxed_in": "r²SCAN", "starting_structure": "a measured one from the Crystallography Open Database"}, "values": {"electron_frohlich_coupling": 1.66, "electron_polaron_binding_meV": 41, "electron_polaron_mass_m_e": 0.53, "hole_frohlich_coupling": 1.73, "hole_polaron_binding_meV": 42, "hole_polaron_mass_m_e": 0.66, "mean_longitudinal_polar_phonon_meV": 24}, "ground_state": {"method": "r²SCAN", "program": "dft", "energy_above_hull_meV_per_atom": 0, "magnetic_order": "none"}, "notes_on_the_results": {"notes": ["ε∞ is 8.41 and ε₀ is 42.8, and 1/ε∞ − 1/ε₀, as a mean over directions, is 0.0947. The longitudinal polar modes that screen most lie between 13 and 64 meV. One mean stands for them only roughly.", "Electrons, at Γ: the conductivity mass is 0.34, and α uses ⟨√m⟩² = 0.47. Summed over the polar modes, α is 1.66, and with a mean phonon of 24 meV the length √(ħ/2mω) is 18.3 Å. The polaron is bound by 40.7 meV, and its mass is 0.53. With the band's anisotropy, the coupling is taken to add to the polaron's mass as α = 2.25 would in a round band. By direction and band, the masses run from about 0.16 to 3.2 or more, so one mass stands for them only roughly. Another valley at a point near k = (1, 0.34, 0), 0.08 eV further from the gap, is left out.", "Holes, at the zone-boundary point k = (1, 0, 0): the conductivity mass is 0.45, and α uses ⟨√m⟩² = 0.52. Summed over the polar modes, α is 1.73, and with a mean phonon of 24 meV the length √(ħ/2mω) is 17.5 Å. The polaron is bound by 42.3 meV, and its mass is 0.66. With the band's anisotropy, the coupling is taken to add to the polaron's mass as α = 2.02 would in a round band. By direction and band, the masses run from about 0.22 to 1.2 or more, so one mass stands for them only roughly. Another valley at a point near k = (0, 0.23, 0.5), 0.08 eV further from the gap, is left out.", "With so narrow a calculated gap, ε∞ and a light band's mass can be far off, and the polarons' values with them.", "The remaining notes are on the crystal's structure and ground state.", "The crystal's relaxation began in space group P2_1/c with 18 atoms in the primitive cell, and ended within 0.03 Å of the higher symmetry of space group C2/m."]}, "run_times": {"this_property": ["r²SCAN DFPT Γ-point phonons, permittivity and Born charges with their ground state (9 atoms, 81 k-points, 375-point k-mesh for the density and further k-points of its own for the field's response): 1.9 min on 16 vCPUs (AMD EPYC).", "r²SCAN single point with band energies, 2 runs (9 atoms, 48 k-points, bands at 105 k-points): 9 to 13 s each on 16 vCPUs (AMD EPYC).", "r²SCAN single point with band energies, 5 runs (9 atoms, 48 k-points): from 10 s (bands at 15 k-points) to 13 s (bands at 35 k-points) on 4 vCPUs (AMD EPYC), summing to 55 s.", "Together these used 40 vCPU-minutes."]}}